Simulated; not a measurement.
{"formula": "EuB6", "space_group": "Pm-3m", "property": "the elastic constants, and the bulk, shear and Young's moduli", "method": {"name": "small strains, starting from the crystal as relaxed in AM05", "program": "VASP 6.6.1", "run_in": "AM05", "as_run": ["VASP strained the relaxed crystal, in AM05."], "in_general": "The cell is strained slightly along each independent direction, its atoms are relaxed, and the elastic constants are read from the stresses, in the ground state's own method and magnetic order. The moduli are Hill's means for a dense polycrystal at 0 K. They say how a perfect crystal gives at first, and nothing of when it yields or breaks. Our DFT code, VASP or ABINIT gives the forces and stresses, and our own scripts fit the constants to them. Outside our DFT code they also relax the atoms, and they correct VASP's stress for its cutoff."}, "notes": ["VASP strained the relaxed crystal, in AM05."], "caution": "Some of these results are doubtful; see the notes after them.", "structure": {"cell": {"a": 4.126}, "sites": [["Eu", "1a", 0, 0, 0], ["B", "6f", 0.2007, 0.5, 0.5]], "relaxed_in": "AM05", "starting_structure": "a measured one from the Crystallography Open Database"}, "values": {"bulk_modulus_in_GPa": 158, "shear_modulus_in_GPa": 106, "Young's_modulus_in_GPa": 260}, "notes_on_the_results": {"notes": ["Elastic constants in GPa (atoms relaxed under strains of about 2%, averaged over magnetic domains): C₁₁ = 453, C₁₂ = 10.2, C₄₄ = 61.5.", "A polycrystal, by Hill's mean: bulk modulus 158 GPa, shear modulus 106 GPa, Young's modulus 260 GPa, Poisson's ratio 0.23. The crystal is so anisotropic that the mean is only a rough guide, since Reuss's and Voigt's bounds put the shear modulus between 86.5 and 125 GPa."]}, "run_times": {"this_calculation": ["The learned potential PET-OMat, finite-difference Hessian to precondition DFT's relaxation, 5 runs (14 atoms): 11 to 13 s each on 4 vCPUs (AMD EPYC), summing to 58 s.", "VASP, AM05 relaxation in a fixed cell for the elastic constants, 5 runs (14 atoms, 1,372 k-points, spin-polarised): from 4.8 min (2 steps) to 34 min (3 steps) on 16 vCPUs, summing to 95 min.", "Together these used 25 vCPU-hours."]}}